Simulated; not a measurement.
{"formula": "ScSbSe3", "space_group": "R3m", "property": "point defect", "of": {"defect": "Se vacancy", "site": ["Se", "3a", 0, 0, 0.8157]}, "method": {"name": "DD-RSH-CAM supercell at one k-point, with the atoms held where r²SCAN+rVV10 left them after a search in PBEsol, and corrected for its size", "program": "VASP 6.6.1, with our DFT code for the band gap and the permittivities, our DFT code for the step to the valence-band top, and pydefect 0.10.1 for the correction", "known_error": "Seven anion vacancies' levels were 0.2 eV from measured ones on average. Any check of this hybrid's levels against measurement, here or in the notes, used r²SCAN's step from the supercell's highest filled level to the valence-band top. None was repeated with the hybrid's own step, which is used here. That step is calculated in our DFT code, and is taken to be the same in VASP."}, "notes": ["Charges from +2 to −4 were calculated, in a supercell of 50 atoms whose images lie 10.4 Å apart. There, at one mean-value k-point, away from Γ, VASP relaxed 26 defect structures with PBEsol, and then, with r²SCAN+rVV10, the best at each charge that the defect held. A relaxation stops, often at its first step in the second functional, once it is predicted to gain under 4 meV more in the first or 8 meV in the second, and that gain is counted. One that runs out of steps may have up to 50 meV left. The size correction (after Kumagai and Oba) uses a static permittivity of 12 to 53 by axis. Of three sites it is on the one that is lowest at a charge of +2, by 0.48 and 0.65 eV in PBEsol. Its other charges were started only there, and on another site its levels may differ.", "The remaining notes are on the crystal's structure and ground state.", "Without spin–orbit coupling, a narrow gap in r²SCAN+rVV10 of a compound of Sb, Te, Hg or Tl can be too wide as well as too narrow.", "With spin–orbit coupling a gap in r²SCAN+rVV10 is usually too narrow, so it needn't be nearer the real one than the gap without."], "caution": "Some of these results are doubtful; see the notes after them.", "structure": {"cell": {"a": 3.935, "c": 28.501}, "sites": [["Sc", "3a", 0, 0, 0], ["Sb", "3a", 0, 0, 0.2031], ["Se", "3a", 0, 0, 0.38], ["Se", "3a", 0, 0, 0.6077], ["Se", "3a", 0, 0, 0.8157]], "relaxed_in": "r²SCAN+rVV10", "starting_structure": "a calculated one, made by putting other elements into a structure from the Materials Project or the Crystallography Open Database and relaxing it with the learned potential PET-OMat"}, "values": {"host_band_gap_eV": 1.26, "stable_charges": [2, -2], "further_charges_may_be_stable": true, "transition_levels": [{"charges": "+2/-2", "above_valence_band_eV": 0.1, "below_conduction_band_eV": 1.17}]}, "ground_state": {"method": "r²SCAN+rVV10", "program": "our DFT code", "energy_above_hull_meV_per_atom": 41, "magnetic_order": "none"}, "notes_on_the_results": {"notes": ["VASP then ran DD-RSH-CAM on seven of the defect's structures and on the perfect cell, with the atoms held. Those are the states that were stable in r²SCAN or might become so, and the hybrid hasn't tested any other charge. The valence-band top is the perfect cell's highest level, moved by DD-RSH-CAM's own step from its k-point to the true top, and the gap of 1.3 eV is DD-RSH-CAM's by our DFT code. These values leave out spin–orbit coupling, which narrows the ground state's gap by 0.26 eV. The step from the perfect cell's highest filled level to the valence-band top is 0.34 eV, by two DD-RSH-CAM runs in our DFT code on r²SCAN+rVV10's structures: the perfect supercell at its one k-point, and the crystal's own cell on a k-mesh. Having only one k-point shifts that level, usually downwards through the exact exchange, and counting the step from it cancels that error. DD-RSH-CAM's share of exact exchange falls from 100% at short range to 8% at long range, which is the inverse of the crystal's electronic permittivity, and is half way between at 0.4 Å.", "The study in r²SCAN has these doubts. A charge more negative than −2 would be unusual for this defect, and isn't counted. With the Fermi level at the conduction-band bottom, Sb on Se's site and a distant vacancy of Sb together cost 0.9 eV less, so there this vacancy may turn into such a pair. Whether a charge more negative than −2 is stable isn't known, since that turns on an energy that this method can't give. The hybrid ran only on its structures, so a level beside a charge of −3 isn't settled here either.", "As the Fermi level rises through the gap, the defect's charge seems to go from +2 to −2, then −4. (+2/−2) lies 0.10 eV above the valence-band top and 1.17 eV below the conduction-band bottom. It takes more than one electron at once (negative U), and there the charge +1 lies 0.48 eV higher, 0 lies 0.14 eV higher by a hydrogen-like estimate and −1 lies 0.06 eV higher by a hydrogen-like estimate. (−2/−4) isn't settled, and came out 0.51 eV above the valence-band top and 0.75 eV below the conduction-band bottom. It takes more than one electron at once (negative U), and there the charge −3 lies 0.10 eV higher.", "Counting from the valence-band top, the study from r²SCAN+rVV10's energies, in HSE06's gap of 1.2 eV, has (+2/−2) at 0.06 eV; (−2/−3) at 0.46 eV; (−3/−4) at 0.52 eV. That puts (+2/−2) 1.18 eV, (−2/−3) 0.77 eV and (−3/−4) 0.72 eV below HSE06's conduction-band bottom. Not all of that study's levels are settled.", "At a charge of +2, its 3 nearest Sb (at first 2.75 Å away) move about 0.05 Å outwards. At a charge of −2, one Sb atom nearby moves 3.4 Å, into the empty site, and then has 3 Se at 2.70 to 3.28 Å and 2 Sb at 2.92 Å. At a charge of −4, one Sb atom nearby moves 2.8 Å, into the empty site, and then has 2 Sb at 2.70 to 2.75 Å.", "That near the valence-band top, and at so high a charge, (+2/−2) may not lie in the gap at all, given the error of the correction for the cell's size. At a charge of −4 the defect has more electrons than its kind usually holds. The extra electrons may be trapped on the host's atoms beside it, and no run shows whether they would be lower if trapped far away.", "At a charge of −2 it has in effect become Sb on Se's site beside a vacancy of Sb. No barrier to that change was calculated, so a plain vacancy may persist, with other levels. Only the nearest neighbours are listed, so longer bonds may be left out.", "The remaining notes are on the crystal's structure and ground state.", "Another structure of this formula, one from Alexandria in space group P2_1/m, lies 14 meV per atom below the crystal."]}, "run_times": {"this_property": ["Our DFT code, r²SCAN DFPT permittivity and Born charges with their ground state (5 atoms, 242 k-points, further k-points of its own for the field's response): 21 s on 16 vCPUs (AMD EPYC).", "Our DFT code, RPA@r²SCAN dielectric matrix at one q-point with its ground state (5 atoms, 4 k-points, 1,144 empty bands, 150 eV screening cutoff): 9 s on 16 vCPUs (AMD EPYC).", "Our DFT code, DD-RSH-CAM single point (5 atoms, 121 k-points): 31 s on 16 vCPUs (AMD EPYC).", "Our DFT code, DD-RSH-CAM's screened stand-in single point with band energies (5 atoms, 121 k-points, bands at 3 k-points): 67 s on 16 vCPUs (AMD EPYC).", "Our DFT code, r²SCAN single point, 2 runs (5 atoms): 6 s (100 k-points) and 7 s (392 k-points) on 4 vCPUs (AMD EPYC).", "Our DFT code, r²SCAN single point with band energies, 4 runs (5 atoms, 100 k-points): from 7 s (bands at 60 k-points) to 9 s (bands at 19 k-points) on 4 vCPUs (AMD EPYC), summing to 31 s.", "Our DFT code, HSE06 single point with band energies (5 atoms, 121 k-points, bands at 3 k-points): 56 s on 16 vCPUs (AMD EPYC).", "Our DFT code, r²SCAN single point with band energies (5 atoms, 169 k-points, bands at 4 k-points): 7 s on 4 vCPUs (AMD EPYC).", "Our DFT code, r²SCAN DFPT Γ-point phonons, permittivity and Born charges with their ground state (5 atoms, 242 k-points, further k-points of its own for the field's response): 38 s on 16 vCPUs (AMD EPYC).", "pydefect, finite-size charge corrections, 33 runs: 2 to 3 s each on 4 vCPUs (Intel Xeon), summing to 71 s.", "Our DFT code, DD-RSH-CAM single point of the perfect supercell for the step to the valence-band top (50 atoms, 1 k-point): 18 s on 16 vCPUs (Intel Xeon).", "Our DFT code, DD-RSH-CAM single point with band edges for the step to the valence-band top (5 atoms, 192 k-points): 14 s on 16 vCPUs (Intel Xeon).", "Its runs, timed or not, include those on the perfect crystal, and the semilocal search for the defect's structures."]}}